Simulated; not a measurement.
{"formula": "Cu2CdSnS4", "space_group": "Pmn2_1", "property": "point defect", "of": {"defect": "Sn on Cu's site"}, "method": {"name": "r²SCAN supercell at one k-point, searched from several starting structures in PBEsol, corrected for its size, and set against HSE06's band edges", "program": "VASP 6.6.1, with our DFT code for the band edges and the permittivity, and pydefect 0.10.1 for the correction"}, "notes": ["The remaining notes are on the crystal's structure and ground state.", "r²SCAN puts Cu's and Ag's filled d levels too high, so such a compound's gap is typically 0.6 to 1.1 eV too narrow, and can close."], "caution": "Some of these results are doubtful; see the notes after them.", "structure": {"cell": {"a": 7.853, "b": 6.719, "c": 6.43}, "sites": [["Cu", "4b", 0.2504, 0.1677, 0], ["Cd", "2a", 0, 0.3335, 0.5015], ["Sn", "2a", 0, 0.6737, 0.9994], ["S", "2a", 0, 0.3235, 0.8981], ["S", "2a", 0, 0.6951, 0.3787], ["S", "4b", 0.257, 0.1477, 0.3573]], "relaxed_in": "r²SCAN", "starting_structure": "a guess, made by putting other elements into a known structure and scaling its cell"}, "values": {"host_band_gap_eV": 1.13, "stable_charges": [2, 1, 0], "further_charges_may_be_stable": true, "transition_levels": [{"charges": "+2/+1", "above_valence_band_eV": 0.14, "below_conduction_band_eV": 0.99}, {"charges": "+1/0", "above_valence_band_eV": 1.12, "below_conduction_band_eV": 0.01, "kind": "shallow donor"}], "formation_energy_with_fermi_level_at_valence_band_top_eV": {"+3": 0.83, "+2": 0.79, "+1": 0.93, "0": 2.05}, "formation_energy_with_fermi_level_in_mid_gap_eV": 1.5, "growth_for_these_energies": {"favours_the_defect": "most", "chemical_potentials_from_elements_at_0_K_eV": {"Sn": -0.14, "Cu": 0.0}, "in_equilibrium_with": ["the phases into which the crystal would decompose, in its place", "solid SnS from the Materials Project", "solid Cu₃SnS₄ from Alexandria"]}, "unpaired_electrons": {"+2": 1, "+1": 0}}, "ground_state": {"method": "r²SCAN", "program": "our DFT code", "energy_above_hull_meV_per_atom": 9, "magnetic_order": "none"}, "notes_on_the_results": {"notes": ["Charges from +3 to +1 were calculated, in a supercell of 64 atoms whose images lie 12.2 Å apart. There, at one mean-value k-point, away from Γ, VASP relaxed eleven defect structures with PBEsol, and then, with r²SCAN, the best at each charge that the defect held. A relaxation stops, often at its first step in the second functional, once it is predicted to gain under 4 meV more in the first or 8 meV in the second, and that gain is counted. One that runs out of steps may have up to 50 meV left. The size correction (after Kumagai and Oba) uses a static permittivity of 10.8 to 11.8 by axis, from our DFT code's perturbation theory with r²SCAN. That functional gives this crystal a direct gap of only 0.33 eV, so the permittivity is a rough one, from a coarse k-mesh that avoids the points of high symmetry.", "Aligned by the mean electrostatic potential, HSE06's valence-band top lies 0.66 eV below r²SCAN's, and its conduction-band bottom 0.13 eV above r²SCAN's, whose gap is 0.34 eV with the supercell's settings. These values leave out spin–orbit coupling, which narrows the ground state's gap by 0.02 eV. Unless it is said below, a deep level stays put while those edges move, so its depth changes by that edge's shift.", "The level (+1/0) is shallow: no supercell had that charge, and a hydrogen-like model with a calculated band mass of 0.13 free-electron masses binds it by roughly 0.014 eV.", "At a charge of +2, with one unpaired electron and 74% of the atoms' spin on one Sn and four S, it has 4 S at 2.58 to 2.65 Å, where Cu had 4 S at 2.31 Å. At a charge of +1, it has 4 S at 2.68 to 2.79 Å, where Cu had 4 S at 2.31 Å.", "These energies put the crystal 9 meV per atom above its competing phases of other formulas, which is within the functional's error, so it is taken as level with them, which narrows the chemical potentials' range or fixes them.", "No run was made at a charge of 0, so a deeper state there isn't ruled out. No run was made at a negative charge, since the search stops where PBEsol shows no level of the defect's own for more electrons, so such a state isn't ruled out. That near the valence-band top, and at so high a charge, (+2/+1) may not lie in the gap at all, given the error of the correction for the cell's size.", "At a charge of +3, where it isn't stable, the last carriers may be the band's own, which only so small a cell holds near the defect. The size correction reaches 1.8 eV, so the energy at a charge of +3 is less sure. The level (+2/+1) lies inside r²SCAN's own valence band, and would leave the gap if it moved with that edge to HSE06's. Only the nearest neighbours are listed, so longer bonds may be left out.", "Another form of this crystal is 3 meV per atom lower, so this one may be unstable to a distortion that this supercell can't hold."], "on_the_method": {"known_error": "This sort of defect wasn't checked systematically, but donors' levels deeper than 0.1 eV were 0.4 eV from measured ones on average, and anion vacancies' 0.6 eV; formation energies were 0.5 eV off for Schottky and Frenkel pairs, nearly all in halides, and a like calculation of neutral oxygen vacancies was 0.8 eV off."}}, "run_times": {"this_property": ["Our DFT code, r²SCAN single point (16 atoms, 36 k-points): 21 s on 4 vCPUs (Intel Xeon).", "Our DFT code, HSE06 single point with band energies (16 atoms, 54 k-points, bands at 1 k-point): 5.2 min on 16 vCPUs (Intel Xeon).", "Our DFT code, r²SCAN single point with band energies (16 atoms, 64 k-points, bands at 4 k-points): 25 s on 4 vCPUs (Intel Xeon).", "Our DFT code, r²SCAN DFPT permittivity and Born charges with their ground state (16 atoms, 36 k-points): 6.5 min on 16 vCPUs (Intel Xeon).", "Our DFT code, r²SCAN DFPT Γ-point phonons with their ground state (16 atoms, 36 k-points): 57 min on 16 vCPUs (Intel Xeon).", "pydefect, finite-size charge corrections, 14 runs: 2 to 3 s each on 4 vCPUs (AMD EPYC), summing to 35 s.", "Its runs, timed or not, include those on the perfect crystal, and any on an element, but not those behind its hull of competing phases."]}}